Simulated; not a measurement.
{"formula": "PdCrSbO6", "space_group": "P4_2nm", "property": "electric field gradients and quadrupole couplings", "method": {"name": "r²SCAN+U (U = 1 eV on Cr)", "program": "dft", "known_error": "In our tests on 74 crystals, none a known magnet or with a U, 83 quadrupole couplings lay typically 10% from the measured ones, but small ones can be far off, and in four salts with nearly degenerate d orbitals Fe's Mössbauer splittings were mostly 1.6 to 3 times too large."}, "notes": ["The gradients are for atoms at rest. Vzz is the tensor's principal value of largest size. A coupling is the size of eQVzz/h, for the isotope's tabulated quadrupole moment Q (Stone, IAEA, INDC(NDS)-0833, 2021). A site's number counts its element's sites in the structure's order.", "Spin–orbit coupling is left out, which can move the gradients at and beside Sb. In our tests it moved some heavy elements' by next to nothing, and Bi's in Bi₂Se₃ by over half.", "The gradients are those of the magnetic state, whose order, uneven filling of the orbitals or slight distortion can give a site a gradient or an asymmetry that the structure's symmetry forbids. Where it makes a site's atoms differ, the largest is given. An NQR line leaves out the hyperfine field of that order, which would split it.", "The remaining notes are on the crystal's structure and ground state.", "In our tests on oxides, the gap in r²SCAN with a U missed measured ones by 0.5 eV on average, and was about as often too wide as too narrow.", "r²SCAN+U can choose the wrong magnetic order, or give one to a crystal that really has none."], "caution": "Some of these results are doubtful; see the notes after them.", "structure": {"cell": {"a": 4.572, "c": 9.241}, "sites": [["Pd", "2a", 0, 0, 0], ["Cr", "2a", 0, 0, 0.333], ["Sb", "2a", 0, 0, 0.6658], ["O", "4c", 0.1925, 0.1925, 0.1689], ["O", "4c", 0.1924, 0.1924, 0.4993], ["O", "4c", 0.1946, 0.1946, 0.8315]], "relaxed_in": "r²SCAN+U (U = 1 eV on Cr)", "starting_structure": "a calculated one from the Alexandria database"}, "values": {"sites": {"Pd": {"Vzz_1e21_V_per_m2": null}, "Cr": {"Vzz_1e21_V_per_m2": 1.38, "asymmetry": 0.49, "isotope": "53Cr", "quadrupole_coupling_size_MHz": 5.0, "highest_NQR_line_MHz": 2.6}, "Sb": {"Vzz_1e21_V_per_m2": -5.63, "asymmetry": 0.86, "Vzz_axis": "along c", "isotope": "121Sb", "quadrupole_coupling_size_MHz": 74.0, "highest_NQR_line_MHz": 20.0}, "O1": {"Vzz_1e21_V_per_m2": -13.5, "asymmetry": 0.74, "isotope": "17O", "quadrupole_coupling_size_MHz": 8.35, "highest_NQR_line_MHz": 2.31}, "O2": {"Vzz_1e21_V_per_m2": -14.4, "asymmetry": 0.67, "isotope": "17O", "quadrupole_coupling_size_MHz": 8.9, "highest_NQR_line_MHz": 2.49}, "O3": {"Vzz_1e21_V_per_m2": -14.6, "asymmetry": 0.46, "isotope": "17O", "quadrupole_coupling_size_MHz": 9.06, "highest_NQR_line_MHz": 2.62}}}, "ground_state": {"method": "r²SCAN+U", "program": "dft", "energy_above_hull_meV_per_atom": 7, "magnetic_order": "antiferromagnetic"}, "notes_on_the_results": {"notes": ["In 10²¹ V/m², Vzz comes out as +3.52 (asymmetry 0.56) at Pd. That isn't given as a value, since it's what is left of large parts that cancel, on which our codes have disagreed.", "By Löwdin's projections, Sb's p orbital along the axis of Vzz holds 0.58 electrons, and the two across it 0.58 each on average. These counts move charge from anions to cations, so they compare only between sites with like neighbours, and to about 0.03 electron. In our tests an imbalance of under 0.2 electron followed the gradient poorly.", "Where the asymmetry is near 1, Vzz's sign and axis say little."]}, "run_times": {"this_property": ["r²SCAN+U single point with electric field gradients (36 atoms, 100 k-points, spin-polarised): 28 s on 16 vCPUs (AMD EPYC).", "r²SCAN+U single point (36 atoms, 100 k-points, spin-polarised): 34 s on 16 vCPUs (AMD EPYC).", "Together these used 17 vCPU-minutes."]}}